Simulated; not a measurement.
{"formula": "GeSe", "space_group": "R-3m", "property": "relaxed structure and formation energy", "method": {"name": "r²SCAN+rVV10", "program": "dft", "known_error": "On layered crystals in our tests, it missed measured formation enthalpies by 0.08 eV per atom and volumes by 1.9% on average. Its competing phases and elements may have used any of our builds. Put on one zero, their energies agreed within 0.13 meV per atom in nine of ten, but about one magnetic run in fifty ended in another state."}, "notes": ["A learned potential took the relaxation's first steps, and DFT finished it. No distortion of lower symmetry was looked for, except any that an order of spins or orbitals brings, so the crystal may be unstable against one.", "The hull is built from a list of measured and predicted phases of these elements, in the same method. Most of those were relaxed by a learned potential and then loosely by DFT, which in a few left the potential's cell as it was.", "The formation energy is relative to diamond Ge and trigonal Se."], "caution": "Some of these results are doubtful; see the notes after them.", "structure": {"cell": {"a": 3.75, "c": 23.481}, "sites": [["Ge", "6c", 0, 0, 0.2079], ["Se", "6c", 0, 0, 0.4017]], "relaxed_in": "r²SCAN+rVV10", "before_relaxation": {"source": "a calculated one from the Alexandria database", "space_group": "R-3m", "cell": {"a": 3.803, "c": 25.901}, "sites": [["Ge", "6c", 0, 0, 0.2056], ["Se", "6c", 0, 0, 0.4088]]}}, "values": {"formation_energy_eV_per_atom": -0.242, "energy_above_hull_meV_per_atom": 0, "cohesive_energy_eV_per_atom": 3.62, "band_gap_eV": 0.0, "states_at_fermi_level_per_eV_per_atom": 0.03, "unenhanced_sommerfeld_coefficient_mJ_per_K2_per_mol_of_atoms": 0.06, "density_g_per_cm3": 5.28, "volume_Å3_per_atom": 23.83, "magnetic_order": "none", "dimensions_of_bonding": 2, "is_polar": false, "nearest_neighbours_Å": {"Ge–Se": 2.55}, "neighbours": {"Ge": "3 Se at 2.55 Å and 3 Ge at 2.91 Å", "Se": "3 Ge at 2.55 Å"}, "lowest_mixture_of_other_formulas": [{"formula": "GeSe2", "space_group": "I-42d", "share_of_atoms": 0.75, "formation_energy_eV_per_atom": -0.301, "structure_is_from": "the Materials Project"}, {"formula": "Ge", "share_of_atoms": 0.25}], "energy_above_that_mixture_meV_per_atom": -17}, "measured": ["Measured on GeSe (orthorhombic, Pnma): band gap 1.16 eV.", "Measured on GeSe (Pnma): band gap 1.0 eV (single crystal, optical absorption).", "Measured on GeSe (Pnma): band gap 1.08 eV (powder, optical reflectance).", "Measured on GeSe (Pnma): cohesive energy 642 kJ/mol (heats of formation).", "Measured on GeSe (orthorhombic, Pnma): density 5.6 g/cm³ (298 K).", "Measured on GeSe (Pnma): formation enthalpy -50.3 kJ/mol (298.15 K, fluorine combustion calorimetry).", "Measured on GeSe (Pnma): formation enthalpy -50.3 kJ/mol (298.15 K).", "Measured on GeSe (Pnma): formation enthalpy -0.261 eV/atom (298.15 K, fluorine combustion calorimetry).", "Measured on GeSe (Pnma): volume 22.57 Å³/atom (diffraction).", "Measured on GeSe (Pnma): volume 22.91 Å³/atom (diffraction)."], "notes_on_the_results": {"notes": ["The states at the Fermi level are averaged over about 0.1 eV. Its bands overlap so little that this average may be what gives it most of them, so they and the Sommerfeld coefficient are only rough.", "Through its 3 Se, Ge shares corners with 6 Ge (Ge–Se–Ge 95°).", "The strongest bonds, judged by their lengths, form layers, and the shortest contact between those is Ge–Ge at 2.91 Å.", "Another structure of this formula, a measured one (COD 1528768) in space group Pnma, lies 29 meV per atom above the crystal.", "No moments survive from a start with parallel spins.", "Any gap is under 0.05 eV, as the valence and conduction bands touch or nearly do. They are at most 0.04 eV apart.", "Its bands, in r²SCAN+rVV10, touch or overlap only slightly, and that functional can close a real gap."]}, "run_times": {"relaxation_and_ground_state": ["The learned potential PET-MAD, first guess at the structure, which DFT may not use (4 atoms): 9 s on 4 vCPUs (Intel Xeon).", "r²SCAN+rVV10 single point, 3 runs (4 atoms): from 6 s (100 k-points, spin-polarised) to 7 s (432 k-points, light settings) on 4 vCPUs (AMD EPYC), summing to 19 s.", "r²SCAN+rVV10 relaxation, 2 runs (4 atoms): 12 s (242 k-points, 7 steps) and 13 s (400 k-points, 5 steps) on 4 vCPUs (AMD EPYC).", "r²SCAN+rVV10 relaxation (4 atoms, 2,700 k-points, 6 steps): 22 s on 16 vCPUs (AMD EPYC).", "r²SCAN+rVV10 single point with band energies, 3 runs (4 atoms, 512 k-points): from 7 s (bands at 16 k-points) to 15 s (bands at 267 k-points) on 4 vCPUs (AMD EPYC), summing to 30 s.", "r²SCAN+rVV10 single point with band energies (4 atoms, 512 k-points, bands at 971 k-points): 13 s on 16 vCPUs (AMD EPYC).", "Together these used 15 vCPU-minutes."]}}